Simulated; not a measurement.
{"formula": "Co2TiGa", "space_group": "P4/mmm", "property": "orbital make-up of the electronic states", "method": {"name": "r²SCAN, with Löwdin's projections of the states", "program": "our DFT code", "known_error": "In our tests on 61 crystals, our DFT code and VASP agreed within 0.05 eV on a centre and 1 point on a share nine times in ten, but another choice of orbitals often changes a share by 10 to 60% of itself, and typically moves a centre by 0.1 eV, or by 0.3 for an early metal's d and 0.7 for a metal's p."}, "notes": ["Our DFT code projects the states on free atoms' orbitals, made orthogonal by Löwdin's method, and our own script averages over energy, so counts and shares are approximate.", "A shell's centre is the mean energy of the middle 80% of its filled states, over all its element's atoms, and its marks are the means around their 10% and 90% points. Its count includes its share of the bonds, so a formally empty shell has one too.", "Energies are from the Fermi level, and states are counted down to −12 eV, or −17 for Ti 3d, Ga 4s and Ga 4p. A shell may have gaps between its marks, so its centre is a mean and needn't be a level. Weight in a distant band can pull a mark far out, and the centre too.", "Densities of states are of both spins, and are converged to about 5%, except beside narrow peaks and in dips. Those at the Fermi level are averaged over about 0.1 eV, so beside a steep edge they take in its tail.", "The rest of the states lies in shells that aren't named, such as most elements' outer s, or in no orbital, as between the atoms. Most metals' empty p shells aren't projected on, so their neighbours' counts and shares take in part of that weight.", "The remaining notes are on the crystal's structure and ground state.", "r²SCAN puts the magnetic metals Cr, Fe and Co too low in energy beside many of their compounds, so one that has been made can seem unstable, most of all where that element is among its competing phases.", "r²SCAN can give a metal moments that are too large, or that the real one lacks, and can choose the wrong order."], "values": {"filled_shells": {"Co 3d": {"electrons_per_atom": 7.9, "centre_eV": -2.2, "lower_mark_eV": -3.8, "upper_mark_eV": -0.9}, "Ti 3d": {"electrons_per_atom": 2.9, "centre_eV": -2.6, "lower_mark_eV": -4.8, "upper_mark_eV": -0.8}, "Ga 4s": {"electrons_per_atom": 1.2, "centre_eV": -7.65, "lower_mark_eV": -9.7, "upper_mark_eV": -3.9}, "Ga 4p": {"electrons_per_atom": 2.7, "centre_eV": -3.83, "lower_mark_eV": -7.0, "upper_mark_eV": -1.3}}, "states_at_the_fermi_level_per_eV_per_atom": 0.27, "mean_states_per_eV_per_atom_in_ranges_from_the_fermi_level": {"−1.5 to 0 eV": 0.83, "−0.3 to 0 eV": 0.28, "0 to 0.3 eV": 0.31, "0 to 1.5 eV": 0.98}, "shares_at_the_fermi_level_percent": {"Co 3d": 37, "Ti 3d": 35, "Ga 4p": 10, "Ga 4s": 2, "the rest": 15}, "states_at_the_fermi_level_per_eV_per_atom_of_its_element": {"Co 3d": 0.2, "Ti 3d": 0.38, "Ga 4s": 0.025, "Ga 4p": 0.11}}, "structure": {"cell": {"a": 4.069, "c": 2.969}, "sites": [["Co", "2e", 0, 0.5, 0.5], ["Ti", "1a", 0, 0, 0], ["Ga", "1c", 0.5, 0.5, 0]], "relaxed_in": "r²SCAN", "starting_structure": "a calculated one from the Open Quantum Materials Database"}, "ground_state": {"method": "r²SCAN", "program": "our DFT code", "energy_above_hull_meV_per_atom": 127, "magnetic_order": "ferromagnetic"}, "notes_on_the_results": {"notes": ["Within 1.5 eV of the Fermi level the density of states, per eV and atom and averaged over about 0.1 eV, is highest (2.38) at +1.30 eV. Within 1.5 eV of the Fermi level it is lowest (0.27) at −0.05 eV.", "The remaining notes are on the crystal's structure and ground state.", "The crystal lies 127 meV per atom above another structure of this formula, a measured one (COD 1525031) in space group Fm-3m."]}, "run_times": {"this_property": ["Our DFT code, r²SCAN single point with density of states (4 atoms, 972 k-points, 5,632-point k-mesh for the density of states, spin-polarised): 64 s on 4 vCPUs (Intel Xeon)."]}}